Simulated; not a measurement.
{"reaction": "[VEt4]2 → 2 VEt4", "what": "Splitting the dimer of tetraethylvanadium, in the gas", "ligands": {"Et": "ethyl"}, "about": "Each species is calculated as one uncharged molecule in vacuum, in its lowest form found, whatever its form in a real solid, liquid or vapour. Molecules are chosen to fill series, and some have never been made.", "series": ["Splitting the dimer of MEt4, in the gas", "Splitting the dimer of VZ4, in the gas"], "method": {"program": "The DFT code, in Gaussian basis sets, with all electrons and scalar relativity (X2C).", "structures": "Shapes, conformers and spins were searched with the learned potential OrbMol-v2. The lowest few of each spin were then relaxed in PBE0-D3(BJ), which also gave the harmonic vibrations. That used x2c-TZVPPall on C and H, and the energies' basis on other atoms.", "energies": "Single points on those structures, each with a search for lower electronic states, in x2c-TZVPPall (quadruple zeta from K on) with added diffuse functions, and with no counterpoise correction. Open shells are unrestricted, and so is a singlet where that lowers it. Each species has the spin that is lowest in ωB97M-V, which is the main method. ωB97M(2) is a double hybrid. Its second-order term can fail badly for a partly filled d shell, above all in the first row.", "thermal_terms": "An ideal gas at 1 bar, of rigid rotors with PBE0-D3(BJ)'s unscaled harmonic vibrations. The entropy of modes under about 100 cm⁻¹ is damped by Grimme's formula. Only one conformer counts, so entropies and free energies of floppy molecules are rough. All the methods share these terms, and the spin–orbit shift.", "charges_and_bond_orders": "Intrinsic charges and spin populations come from the DFT code's own form of intrinsic atomic orbitals, and bond orders are Wiberg–Mayer indices in similar orbitals.", "spin_orbit_coupling": "Only degenerate radicals' first-order lowering is counted, from their PBE0 orbitals, or for a free atom from the DFT code's built-in PBE atom."}, "check_against_measurements": "This reaction counts as unchecked, as the check had too few cases like it. On 20 measured enthalpies of splitting dimers (halides of Li, Na, K, Al, Ga, In, Sn and Fe, and Al2Me6), ωB97M-V is off by a mean of 5 kJ/mol (3.1%), and passes the marks that were set beforehand.", "check_of_the_search": "Of 139 random reactions that were searched again, with 2.5 times the effort and other random starts, 0 of 263 species and 2 of 32 saddles came out over 4 kJ/mol lower. The largest fall in a barrier was 41 kJ/mol (13%). The reaction enthalpies moved by a mean of 0.1 kJ/mol (0.04%). That leaves out 1 whose repeat hadn't ended.", "doubts": ["Some of these results are doubtful; see the notes after them."], "products_less_reactants": {"enthalpy_at_298_K_kJ_per_mol": {"ωB97M-V": 15.2, "PBE0-D3(BJ)": 16.6, "r²SCAN-D4": 10.2, "ωB97M(2)": 14.0}, "agreement": "The 4 values agree on its sign. They span 6 kJ/mol, or 43% of ωB97M-V's.", "its_parts_kJ_per_mol": {"ωB97M-V electronic energy": 21.6, "spin–orbit shift": 0.0, "PBE0-D3(BJ) zero-point energy": -3.8, "heating to 298 K": -2.6}, "PBE0-D3(BJ)_entropy_at_298_K_J_per_mol_K": 175, "ωB97M-V_Gibbs_energy_at_1_bar_kJ_per_mol": {"298 K": -37, "500 K": -76, "700 K": -115}, "D3(BJ)_dispersion's_part_of_PBE0's_value_kJ_per_mol": 30.5}, "ceilings_on_the_rate": {"method": "A rough ceiling, as no path was searched: the equilibrium constant, times the rate at which the two products would rejoin if every collision of hard spheres 5 Å across did so, and at most kT/h. A barrier to rejoining, a change of spin or the need to line up makes the real rate lower, perhaps by powers of ten. It's the forward rate alone, in the high-pressure limit, so a small molecule at a reactor's pressure can be far slower, and a surface far faster. The rates aren't checked against measurements, and an error of 10 kJ/mol changes one 8-fold at 300 °C. The methods share their entropies, whose error can be tenfold too, and isn't in the spread.", "200 °C": "In every method it's at the cap that kT/h sets, 10^13.0 per s, so the energies don't limit it.", "300 °C": "In every method it's at the cap that kT/h sets, 10^13.1 per s, so the energies don't limit it.", "400 °C": "In every method it's at the cap that kT/h sets, 10^13.1 per s, so the energies don't limit it."}, "species": [{"species": "[VEt4]2", "name": "tetraethylvanadium dimer", "formula": "C16H40V2", "spin": "singlet", "⟨S²⟩_in_ωB97M-V": 1.038, "spins_tried": ["singlet", "triplet"], "electronic_energies_of_other_low_spins_over_this_one_kJ_per_mol": {"triplet": {"ωB97M-V": 0.1, "PBE0-D3(BJ)": 0.0, "r²SCAN-D4": 0.1, "ωB97M(2)": 0.1}}, "starts_relaxed": {"by the learned potential": 86, "by DFT, until clearly higher": 6}, "in_PBE0-D3(BJ)": {"bonds_to_the_centre": [{"ligand": "Et", "count": 7, "distances_Å": {"V–C": 2.011}, "bond_order": 0.87, "relaxed_force_constant_N_per_m": 190, "ligand's_intrinsic_charge_e": -0.32}, {"ligand": "Et", "count": 1, "distances_Å": {"V–C": 2.024}, "bond_order": 0.85, "relaxed_force_constant_N_per_m": 193, "ligand's_intrinsic_charge_e": -0.33}], "angles_degrees": {"C–V–C": [104, 105, 110, 111, 118]}, "distance_between_the_centres_Å": 4.804, "bond_order_between_the_centres": 0.0, "centre's_charge_e": {"intrinsic": 1.28, "Bader": 1.69}, "centre's_intrinsic_spin_population": -1.18, "dipole_moment_D": 0.11, "highest_filled_level_eV": -6.08, "orbital_gap_eV": 4.26, "zero_point_energy_kJ_per_mol": 1332.4, "entropy_at_298_K_J_per_mol_K": 891, "strongest_harmonic_infrared_bands_[cm⁻¹,km/mol]": [[544, 82], [577, 177], [3024, 356], [3083, 160], [3108, 228]], "atoms_Å": "V 0.000 0.000 0.000; C -2.312 -0.281 1.938; C -0.824 0.003 1.835; H -2.654 -0.353 2.976; H -2.577 -1.222 1.449; H -2.901 0.507 1.462; H -0.227 -0.789 2.315; H -0.551 0.944 2.329; C 2.619 0.952 0.915; C 2.008 -0.211 0.145; H 3.683 0.792 1.121; H 2.544 1.890 0.359; H 2.132 1.108 1.882; H 2.465 -0.317 -0.845; H 2.163 -1.160 0.675; C -0.372 -2.954 -0.407; C -0.619 -1.601 -1.053; H -0.737 -2.984 0.623; H -0.867 -3.770 -0.944; H 0.694 -3.189 -0.380; H -1.696 -1.373 -1.111; H -0.238 -1.566 -2.080; C -0.314 3.034 -0.279; C -0.715 1.683 -0.841; H -0.681 3.165 0.742; H -0.709 3.866 -0.872; H 0.771 3.156 -0.251; H -1.806 1.568 -0.883; H -0.347 1.551 -1.871; V 1.946 0.457 -4.368; C 2.530 -0.141 -7.270; C 2.893 0.776 -6.115; H 2.982 0.176 -8.215; H 2.864 -1.164 -7.083; H 1.449 -0.178 -7.432; H 3.976 0.814 -5.946; H 2.567 1.813 -6.305; C -0.694 1.428 -5.449; C -0.044 0.323 -4.635; H -1.736 1.202 -5.701; H -0.169 1.599 -6.393; H -0.696 2.375 -4.905; H -0.047 -0.635 -5.185; H -0.576 0.141 -3.695; C 1.808 3.351 -3.409; C 2.326 1.962 -3.086; H 2.024 3.639 -4.441; H 2.249 4.120 -2.765; H 0.726 3.409 -3.276; H 3.427 1.916 -3.166; H 2.077 1.662 -2.063; C 4.138 -1.301 -3.240; C 2.695 -1.289 -3.712; H 4.324 -0.529 -2.488; H 4.423 -2.257 -2.790; H 4.827 -1.118 -4.068; H 1.998 -1.487 -2.881; H 2.503 -2.062 -4.467"}}, {"species": "VEt4", "name": "tetraethylvanadium", "formula": "C8H20V", "spin": "doublet", "⟨S²⟩_in_ωB97M-V": 0.769, "starts_relaxed": {"by the learned potential": 44, "by DFT, until clearly higher": 3}, "in_PBE0-D3(BJ)": {"bonds_to_the_centre": [{"ligand": "Et", "count": 4, "distances_Å": {"V–C": 2.012}, "bond_order": 0.86, "relaxed_force_constant_N_per_m": 189, "ligand's_intrinsic_charge_e": -0.32}], "angles_degrees": {"C–V–C": [105, 111, 112]}, "centre's_charge_e": {"intrinsic": 1.29, "Bader": 1.69}, "centre's_intrinsic_spin_population": 1.18, "dipole_moment_D": 0.01, "highest_filled_level_eV": -6.05, "orbital_gap_eV": 4.31, "zero_point_energy_kJ_per_mol": 664.3, "entropy_at_298_K_J_per_mol_K": 533, "strongest_harmonic_infrared_bands_[cm⁻¹,km/mol]": [[484, 89], [569, 76], [3022, 190], [3081, 94], [3105, 109]], "atoms_Å": "V 0.000 0.000 0.000; C -1.332 1.486 2.259; C -0.319 1.630 1.136; H -1.115 0.621 2.892; H -1.356 2.361 2.917; H -2.343 1.354 1.867; H 0.700 1.781 1.530; H -0.538 2.492 0.494; C -1.891 0.812 -2.201; C -1.670 -0.215 -1.103; H -2.745 0.565 -2.841; H -2.081 1.803 -1.784; H -1.019 0.898 -2.856; H -2.539 -0.298 -0.439; H -1.496 -1.221 -1.521; C 1.832 -0.788 -2.257; C 1.644 0.222 -1.137; H 2.662 -0.526 -2.922; H 2.041 -1.784 -1.861; H 0.939 -0.869 -2.882; H 1.454 1.234 -1.534; H 2.532 0.297 -0.498; C 1.395 -1.512 2.204; C 0.353 -1.642 1.107; H 1.196 -0.653 2.852; H 2.396 -1.376 1.787; H 1.435 -2.394 2.851; H 0.555 -2.495 0.448; H -0.656 -1.798 1.525"}}], "notes_on_the_results": {"doubts": ["In ωB97M-V, [VEt4]2 is a mixture of spins (⟨S²⟩ is 1.04, against 0.00 for a pure singlet), and its energy isn't corrected for that.", "In ωB97M-V the triplet of [VEt4]2 is only 0 kJ/mol higher, which is too little to be sure of its spin.", "By the learned potential, [VEt4]2 has a rearranged form, with 2 C–H bonds broken and 1 C–C bond formed and 2 C–H bonds formed and 2 C–V bonds broken, that is about 16 kJ/mol lower. The values are for the intact form."], "remarks": ["The lowest dimer found is a loose pair, with no bonded bridge."]}, "run_times": ["search over shapes, conformers and spins, with the learned potential OrbMol-v2, 2 runs (29 to 58 atoms): 303 to 2,120 s each on 4 vCPUs (AMD EPYC).", "PBE0-D3(BJ) relaxations and vibrations, in the DFT code (58 atoms): 686 s on one H200.", "single points in four functionals, with PBE0's charges and bond orders, in the DFT code, 2 runs (58 atoms): 1,332 to 1,418 s each on 32 vCPUs (AMD EPYC).", "PBE0-D3(BJ) relaxations and vibrations, in the DFT code (29 atoms): 844 s on 16 vCPUs (AMD EPYC).", "single points in four functionals, with PBE0's charges and bond orders, in the DFT code (29 atoms): 435 s on 16 vCPUs (AMD EPYC)."]}